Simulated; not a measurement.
{"formula": "YIrSi", "space_group": "Pnma", "property": "surface energy and work function", "of": {"face": "(1 0 0)", "termination": "half a plane of Y, with Ir at 1.07 Å beneath it as cut"}, "method": {"name": "r²SCAN on a slab", "program": "our DFT code", "known_error": "In our r²SCAN tests, work functions were 0.2 eV too low on average and up to 0.7 (37 faces of 16 crystals), and five elements' mean surface energies within 21% of measurement; compounds' are untested."}, "notes": ["The surface stress is rough: in our test on one face of a metal, it went from 0.8 to 1.9 N/m with the mesh and the thickness.", "The cut leaves half of one plane on each side, and a face that ends in a whole plane can have very different values.", "The cut breaks 19.1 Y–Ir (2.99 to 3.28 Å), 15.9 Y–Si (2.93 to 3.01 Å), 12.8 Y–Y (3.50 to 3.55 Å) and 6.4 Ir–Si (2.46 Å) bonds per nm², for the two new faces together.", "The slab is bare and stoichiometric. A learned potential (PET-OMat) chose its cut and starting positions, from which r²SCAN relaxed it. A reconstruction may have been missed, and no other thickness was tried.", "The values leave out spin–orbit coupling."], "structure": {"cell": {"a": 6.852, "b": 4.222, "c": 7.428}, "sites": [["Y", "4c", 0.0014, 0.25, 0.1877], ["Ir", "4c", 0.1559, 0.25, 0.5665], ["Si", "4c", 0.3002, 0.25, 0.8912]], "relaxed_in": "r²SCAN", "starting_structure": "a calculated one from the Materials Project", "slab": {"atoms": 48, "thickness_A": 13.7, "surface_cell": {"a": 4.22, "b": 14.86, "gamma": 90.0}}}, "values": {"surface_energy_J_per_m2": 1.79, "work_function_eV": 2.43, "tensile_surface_stress_averaged_over_directions_N_per_m": 2.1, "outer_atoms_move_out_from_slab_middle_A": {"Y": -0.24}}, "ground_state": {"method": "r²SCAN", "program": "our DFT code", "energy_above_hull_meV_per_atom": 0, "magnetic_order": "none"}, "notes_on_the_results": {"notes": ["Another cut of this face gives 1.88 J/m², as the mean of its two sides.", "The remaining notes are on the crystal's structure and ground state.", "An estimate puts this formula's other structure higher. It rests on a stored DFT result in ABINIT's r²SCAN, shifted by a fit to the scale of our DFT code's r²SCAN. Only the shift depends on a structure that a learned potential relaxed."]}, "run_times": {"this_property": ["The learned potential PET-OMat, first guess at the structure, which DFT may not use (12 atoms): 7 s on 4 vCPUs (Intel Xeon).", "The learned potential PET-OMat, screening and relaxations of candidate slabs, 3 runs (at most 112 atoms): from 65 s (1 face) to 2.9 min (14 faces) on 16 vCPUs (AMD EPYC), summing to 5.1 min.", "Our DFT code, r²SCAN relaxation in a fixed cell, 4 runs (cell with vacuum): from 33 s (36 atoms, 36 k-points, 5 steps) to 1.9 min (48 atoms, 27 k-points, 7 steps) on 16 vCPUs, summing to 4.6 min.", "Our DFT code, r²SCAN single point (36 atoms, 78 k-points, cell with vacuum): 4 s on one H100 GPU.", "Our DFT code, r²SCAN single point (12 atoms, 1,014 k-points): 93 s on 4 vCPUs (Intel Xeon 6975P-C).", "Our DFT code, r²SCAN single point, 6 runs: from 20 s (24 atoms, 104 k-points, cell with vacuum) to 82 s (48 atoms, 52 k-points, cell with vacuum) on 16 vCPUs, summing to 4.6 min.", "Together these used 3.9 vCPU-hours and 4 s of an H100.", "These runs were for 4 cuts of its faces together."]}}